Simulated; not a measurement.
{"formula": "VMo7", "space_group": "P4/mmm", "property": "orbital make-up of the electronic states", "method": {"name": "r²SCAN, with Löwdin's projections of the states", "program": "our DFT code", "known_error": "In our tests on 61 crystals, our DFT code and VASP agreed within 0.05 eV on a centre and 1 point on a share nine times in ten, but another choice of orbitals often changes a share by 10 to 60% of itself, and typically moves a centre by 0.1 eV, or by 0.3 for an early metal's d and 0.7 for a metal's p."}, "notes": ["Our DFT code projects the states on free atoms' orbitals, made orthogonal by Löwdin's method, and our own script averages over energy, so counts and shares are approximate.", "A shell's centre is the mean energy of the middle 80% of its filled states, over all its element's atoms, and its marks are the means around their 10% and 90% points. Its count includes its share of the bonds, so a formally empty shell has one too.", "Energies are from the Fermi level, and states are counted down to −17 eV. A shell may have gaps between its marks, so its centre is a mean and needn't be a level. Weight in a distant band can pull a mark far out, and the centre too.", "Densities of states are of both spins, and are converged to about 5%, except beside narrow peaks and in dips. Those at the Fermi level are averaged over about 0.1 eV, so beside a steep edge they take in its tail.", "The rest of the states lies in shells that aren't named, such as most elements' outer s, or in no orbital, as between the atoms. Most metals' empty p shells aren't projected on, so their neighbours' counts and shares take in part of that weight."], "structure": {"cell": {"a": 4.426, "c": 6.262}, "sites": [["V", "1a", 0, 0, 0], ["Mo", "1b", 0, 0, 0.5], ["Mo", "1c", 0.5, 0.5, 0], ["Mo", "1d", 0.5, 0.5, 0.5], ["Mo", "4i", 0, 0.5, 0.2478]], "relaxed_in": "r²SCAN", "starting_structure": "a calculated one from the Open Quantum Materials Database"}, "values": {"filled_shells": {"V 3d": {"electrons_per_atom": 3.8, "centre_eV": -1.92, "lower_mark_eV": -3.9, "upper_mark_eV": -0.6}, "Mo 4d": {"electrons_per_atom": 5.2, "centre_eV": -2.81, "lower_mark_eV": -4.6, "upper_mark_eV": -1.0}}, "states_at_the_fermi_level_per_eV_per_atom": 0.48, "mean_states_per_eV_per_atom_in_ranges_from_the_fermi_level": {"−1.5 to 0 eV": 0.82, "−0.3 to 0 eV": 0.51, "0 to 0.3 eV": 0.5, "0 to 1.5 eV": 0.87}, "shares_at_the_fermi_level_percent": {"Mo 4d": 70, "V 3d": 16, "the rest": 14}, "states_at_the_fermi_level_per_eV_per_atom_of_its_element": {"V 3d": 0.59, "Mo 4d": 0.38}}, "ground_state": {"method": "r²SCAN", "program": "our DFT code", "energy_above_hull_meV_per_atom": 1, "magnetic_order": "none"}, "notes_on_the_results": {"notes": ["Within 1.5 eV of the Fermi level the density of states, per eV and atom and averaged over about 0.1 eV, is highest (1.60) at the lower end of that range. Within 1.5 eV of the Fermi level it is lowest (0.46) at −0.35 eV."]}, "run_times": {"this_property": ["Our DFT code, r²SCAN single point with density of states (8 atoms, 384 k-points, 2,475-point k-mesh for the density of states): 10 s on 16 vCPUs (AMD EPYC)."]}}